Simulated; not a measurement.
{"formula": "Mg4MnSe5", "space_group": "C2/m", "property": "effective masses", "method": {"name": "r²SCAN without spin–orbit coupling or phonons, as the bare bands' conductivity masses, averaged over each edge's carriers at 300 K", "program": "The DFT code and BoltzTraP2 26.3.1", "known_error": "We have no test on magnets, whose masses depend strongly on the functional."}, "notes": ["A carrier's mass is the harmonic mean over directions.", "The distance to the next band is the least at one k-point, among the states within 0.1 eV of the edge.", "The masses are averaged over magnetic domains.", "The moments are held in their order, which a real crystal may have lost at 300 K. Another order, even of nearly the same energy, can halve or double a heavy mass.", "The remaining notes are on the crystal's structure and ground state.", "A non-collinear magnetic order, of which none was calculated, may be lower.", "r²SCAN can choose the wrong magnetic order, or give one to a crystal that really has none."], "caution": "The crystal's structure or ground state is in some doubt; see the notes after the results.", "values": {"electron_mass_mₑ": 0.33, "electron_masses_by_direction_mₑ": {"along b": 0.3, "at 7° from a": 0.33, "at 7° from the normal to the ab plane": 0.36}, "electron_density_of_states_mass_mₑ": 0.58, "effective_density_of_conduction_states_at_300_K_per_cm3": 1.1e+19, "distance_to_the_next_conduction_band_of_its_spin_eV": 0.42, "hole_mass_mₑ": 0.9, "hole_masses_by_direction_mₑ": {"along b": 0.4, "along a": 1.7, "normal to the ab plane": 4.2}, "hole_density_of_states_mass_mₑ": 2.0, "effective_density_of_valence_states_at_300_K_per_cm3": 6.9e+19, "distance_to_the_next_valence_band_of_its_spin_eV": 0.2}, "structure": {"cell": {"a": 12.82, "b": 3.867, "c": 9.47, "beta": 119.5}, "sites": [["Mg", "4i", 0.2003, 0, 0.8001], ["Mg", "4i", 0.4003, 0, 0.6006], ["Mn", "2a", 0, 0, 0], ["Se", "2c", 0, 0, 0.5], ["Se", "4i", 0.1996, 0, 0.2994], ["Se", "4i", 0.4004, 0, 0.0995]], "relaxed_in": "r²SCAN", "starting_structure": "a calculated one from the Alexandria database"}, "ground_state": {"method": "r²SCAN", "program": "dft", "energy_above_hull_meV_per_atom": 22, "magnetic_order": "antiferromagnetic"}, "notes_on_the_results": {"notes": ["The magnetic cell is twice as large as the crystal's primitive cell. That folds the bands, so the next band can be the same one, brought from another wavevector.", "The remaining notes are on the crystal's structure and ground state.", "Another structure of this formula, one built by analogy with a form of Zn₄MnSe₅, in space group Cm, lies 14 meV per atom below the crystal.", "Without a U, the gap in r²SCAN of a compound with moments on an open d shell can be several times too narrow."]}, "run_times": {"this_property": ["r²SCAN single point with band energies, 5 runs (20 atoms, 120 k-points, spin-polarised): from 39 s (bands at 74 k-points) to 2.5 min (bands at 320 k-points) on 16 vCPUs (AMD EPYC), summing to 9.1 min.", "BoltzTraP2, band interpolation and Boltzmann transport (20 atoms, 10 bands, 601 irreducible k-points): 6 s on 4 vCPUs (Intel Xeon).", "Together these used 2.4 vCPU-hours."]}}